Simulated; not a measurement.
{"formula": "Tl2SeCl2F4", "space_group": "I4/mmm", "property": "refractive index and optical absorption", "method": {"name": "r²SCAN by independent particles, moved to HSE06's gap, without excitons, local fields, phonons or spin–orbit coupling", "program": "dft", "known_error": "In our tests on 54 crystals with direct gaps over 1.2 eV, it missed the refractive index measured below the gap by 3% on average, while Abbe numbers were about a quarter too high, and absorption near the edge was often only half the measured."}, "notes": ["The onsets share the error of HSE06's gap. In our tests on 150 semiconductors to which it gave 1 to 4 eV, HSE06 missed the measured gap by 0.3 eV on average, and was up to about 1 eV too narrow in ionic ones.", "In our tests on five halides of Tl or Pb, HSE06's gap with the coupling was 0.4 to 1.0 eV narrower than the measured one.", "Coordinates of k are in the reciprocal axes of the conventional cell.", "The remaining notes are on the crystal's structure and ground state.", "Without spin–orbit coupling, the gap in r²SCAN of a halide of Tl or Pb is typically about 10% too narrow."], "structure": {"cell": {"a": 6.624, "c": 8.526}, "sites": [["Tl", "4d", 0, 0.5, 0.25], ["Se", "2a", 0, 0, 0], ["Cl", "4e", 0, 0, 0.2869], ["F", "8h", 0.206, 0.206, 0]], "relaxed_in": "r²SCAN", "starting_structure": "a calculated one from the Alexandria database"}, "values": {"refractive_index_at_long_wavelengths": 2.03, "electronic_permittivity": 4.13, "refractive_index_at_589_nm": 2.13, "refractive_index_at_589_nm_by_polarisation": {"across c": 1.97, "along c": 2.43}, "birefringence_at_long_wavelengths": 0.328, "birefringence_at_589_nm": 0.469, "abbe_number": 12, "onset_of_direct_absorption_at_1_per_μm_eV": 3.61, "onset_above_band_gap_eV": 0.08, "onset_of_direct_absorption_at_10_per_μm_eV": 3.61, "direct_absorption_at_589_nm_per_μm": 0, "efficiency_of_an_ideal_solar_cell_0.5_μm_thick_by_direct_absorption_percent": 0.8}, "ground_state": {"method": "r²SCAN", "program": "dft", "energy_above_hull_meV_per_atom": 67, "magnetic_order": "none"}, "notes_on_the_results": {"notes": ["Every transition is moved up by 0.70 eV, which makes the least direct gap 3.61 eV, as in HSE06. The band gap in HSE06 is 3.53 eV, and without phonons nothing is absorbed between the two.", "The transition across r²SCAN's least direct gap, at the zone-boundary point k = (0.5, 0, 0.5), is allowed: its Kane energy 2|p|²/m is 2.72 eV, as a mean over polarisations (0.09 across c and 8.0 along c).", "The polarisations' onsets lie close together: their spread, from where one reaches 1 per μm to where all do, is 0.01 eV.", "Up to 11 eV, the mean ε₂, smoothed by 0.1 eV, has peaks of 6.7 at 3.7 eV, 7.4 at 7.4 eV, 3.8 at 9.6 eV and 2.2 at 10.3 eV."]}, "run_times": {"this_property": ["HSE06 single point with band energies (9 atoms, 75 k-points, bands at 4 k-points): 22 s on 16 vCPUs (Intel Xeon).", "r²SCAN single point with independent-particle optics (9 atoms, 5×5×5 k-mesh, 79 bands, k·p interpolation between the k-points): 49 s on 4 vCPUs (Intel Xeon).", "r²SCAN single point with independent-particle optics (9 atoms, 5×5×5 k-mesh, 1 k-point for the optics, 18 empty bands): 9 s on 4 vCPUs (Intel Xeon).", "Together these used 9.7 vCPU-minutes."]}}